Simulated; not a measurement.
{"formula": "RbSr2LaBr8", "space_group": "P2/m", "property": "relaxed structure and formation energy", "method": {"name": "r²SCAN+rVV10", "program": "dft"}, "notes": ["A learned potential took the relaxation's first steps, and DFT finished it. No distortion of lower symmetry was looked for, except any that an order of spins or orbitals brings, so the crystal may be unstable against one.", "The hull is built from a list of measured and predicted phases of these elements, in the same method. Most of those were relaxed by a learned potential and then loosely by DFT, which in a few left the potential's cell as it was.", "A label such as Br1 counts that element's sites, in the structure's order.", "Our list of phases has no other structure of this formula, so none was compared.", "The gap of a halide in r²SCAN+rVV10 is typically 25 to 35% too narrow, by our tests."], "structure": {"cell": {"a": 6.93, "b": 9.433, "c": 7.094, "beta": 90.06}, "sites": [["Rb", "1a", 0, 0, 0], ["Sr", "2l", 0.5, 0.2463, 0.5], ["La", "1b", 0, 0.5, 0], ["Br", "2m", 0.2557, 0, 0.6161], ["Br", "2n", 0.2489, 0.5, 0.6523], ["Br", "4o", 0.2561, 0.2803, 0.1461]], "relaxed_in": "r²SCAN+rVV10", "before_relaxation": {"source": "a calculated one from the Alexandria database", "space_group": "P2/m", "cell": {"a": 7.037, "b": 9.599, "c": 7.318, "beta": 90.11}, "sites": [["Rb", "1a", 0, 0, 0], ["Sr", "2l", 0.5, 0.247, 0.5], ["La", "1b", 0, 0.5, 0], ["Br", "2m", 0.2675, 0, 0.6258], ["Br", "2n", 0.2605, 0.5, 0.6694], ["Br", "4o", 0.2419, 0.2834, 0.1611]]}}, "values": {"formation_energy_eV_per_atom": -2.233, "energy_above_hull_meV_per_atom": 99, "cohesive_energy_eV_per_atom": 3.97, "band_gap_eV": 3.92, "gap_is_direct": true, "least_direct_gap_eV": 3.92, "density_g_per_cm3": 3.72, "volume_Å3_per_atom": 38.65, "magnetic_order": "none", "dimensions_of_bonding": 3, "is_polar": false, "nearest_neighbours_Å": {"La–Br": 2.92, "Sr–Br": 2.99, "Rb–Br": 3.25}, "neighbours": {"Rb": "6 Br (2 at 3.25 and 4 at 3.35 Å) [RbBr₆ octahedron, angles 76 to 104°]", "Sr": "6 Br (2 at 2.99, 2 at 3.04 and 2 at 3.15 Å) [SrBr₆ octahedron, angles 78 to 101°]", "La": "6 Br (4 at 2.92 and 2 at 3.01 Å) [LaBr₆ octahedron, angles 87 to 93°]", "Br1": "2 Sr at 2.99 Å and 1 Rb at 3.25 Å", "Br2": "1 La at 3.01 Å and 2 Sr at 3.15 Å", "Br3": "1 La at 2.92 Å, 1 Sr at 3.04 Å and 1 Rb at 3.35 Å"}, "lowest_mixture_of_other_formulas": [{"formula": "RbSr2Br5", "space_group": "P2_1/c", "share_of_atoms": 0.667, "formation_energy_eV_per_atom": -2.347, "structure_is_from": "the Materials Project"}, {"formula": "LaBr3", "space_group": "P6_3/m", "share_of_atoms": 0.333, "formation_energy_eV_per_atom": -2.301, "structure_is_from": "the Materials Project"}], "energy_above_that_mixture_meV_per_atom": 99}, "notes_on_the_results": {"notes": ["Through its 6 Br, Sr shares edges with 2 Sr, and corners with 4 La. Through its 6 Br, La shares corners with 8 Sr. That count leaves out Rb.", "The formation energy is relative to bcc Rb, fcc Sr (ferromagnetic in r²SCAN+rVV10, unlike the real metal; the moments lower that metal by about 8 meV per Sr atom), double hcp La and solid Br₂.", "No moments survive from a start with parallel spins.", "The band gap is direct, at a point near k = (0.1, 0.5, 0.22). The conduction bands are as low at the zone-boundary point k = (0.5, 0.5, −0.5), to within 0.01 eV. Here k is in the reciprocal axes of the conventional cell."], "on_the_method": {"known_error": "On compounds with a large volume per atom in our tests, it missed measured formation enthalpies by 0.06 eV per atom and volumes by 1.7% on average. Its competing phases and elements may have used any of our builds. Put on one zero, their energies agreed within 0.13 meV per atom in nine of ten, but about one magnetic run in fifty ended in another state."}}, "run_times": {"relaxation_and_ground_state": ["The learned potential PET-MAD, first guess at the structure, which DFT may not use (12 atoms): 13 s on 4 vCPUs (Intel Xeon).", "r²SCAN+rVV10 single point (12 atoms, 24 k-points, spin-polarised): 25 s on 4 vCPUs (Intel Xeon).", "r²SCAN+rVV10 relaxation, 2 runs (12 atoms): 6 s (24 k-points, 6 steps) and 10 s (96 k-points, 2 steps) on 16 vCPUs.", "r²SCAN+rVV10 single point with band energies, 3 runs (12 atoms, 24 k-points): from 6 s (bands at 66 k-points) to 11 s (bands at 40 k-points) on 16 vCPUs, summing to 26 s.", "Together these used 14 vCPU-minutes."]}}